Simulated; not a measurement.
{"formula": "Ca3HfNb3N8", "space_group": "R-3m", "property": "electric field gradients and quadrupole couplings", "method": {"name": "r²SCAN", "program": "dft", "known_error": "In our tests on 74 crystals, 83 quadrupole couplings of various elements lay typically 10% from the measured ones, and within 25% four times in five, though small ones can be far off."}, "notes": ["The gradients are for atoms at rest. Vzz is the tensor's principal value of largest size. A coupling is the size of eQVzz/h, for the isotope's tabulated quadrupole moment Q (Stone, IAEA, INDC(NDS)-0833, 2021). A site's number counts its element's sites in the structure's order.", "Spin–orbit coupling is left out, which can move the gradients at and beside Hf. In our tests it moved some heavy elements' by next to nothing, and Bi's in Bi₂Se₃ by over half."], "caution": "Some of these results are doubtful; see the notes after them.", "structure": {"cell": {"a": 6.314, "c": 16.81}, "sites": [["Ca", "9d", 0.5, 0, 0.5], ["Hf", "3a", 0, 0, 0], ["Nb", "9e", 0.5, 0, 0], ["N", "6c", 0, 0, 0.2617], ["N", "18h", 0.164, 0.836, 0.5999]], "relaxed_in": "r²SCAN", "starting_structure": "a calculated one from the Alexandria database"}, "values": {"sites": {"Ca": {"Vzz_1e21_V_per_m2": -3.0, "asymmetry": 0.19, "isotope": "43Ca", "quadrupole_coupling_size_MHz": 2.96, "highest_NQR_line_MHz": 0.633}, "Hf": {"Vzz_1e21_V_per_m2": 5.1, "asymmetry": 0.0, "isotope": "177Hf", "quadrupole_coupling_size_MHz": 416, "highest_NQR_line_MHz": 89.1}, "Nb": {"Vzz_1e21_V_per_m2": 5.45, "asymmetry": 0.21, "Vzz_axis": "towards a neighbouring N", "isotope": "93Nb", "quadrupole_coupling_size_MHz": 42.1, "highest_NQR_line_MHz": 7.0}, "N1": {"Vzz_1e21_V_per_m2": -0.15, "asymmetry": 0.0, "isotope": "14N", "quadrupole_coupling_size_MHz": 0.074, "highest_NQR_line_MHz": 0.056}, "N2": {"Vzz_1e21_V_per_m2": -1.13, "asymmetry": 0.4, "isotope": "14N", "quadrupole_coupling_size_MHz": 0.557, "highest_NQR_line_MHz": 0.474}}}, "ground_state": {"method": "r²SCAN", "program": "dft", "energy_above_hull_meV_per_atom": 60, "magnetic_order": "none"}, "notes_on_the_results": {"notes": ["By Löwdin's projections, Nb's d orbitals hold 3.46 electrons, and dxy + dx²−y² − (dxz + dyz)/2 − dz² is +0.02, with z along the axis of Vzz. These counts move charge from anions to cations, so they compare only between sites with like neighbours, and to about 0.03 electron. A positive imbalance makes Vzz more positive, but uneven p orbitals, which aren't counted, often outweigh it.", "At Ca, Hf, N1 and N2, a coarser mesh of k-points may change the gradient by up to a quarter, or by 0.04 × 10²¹ V/m² where it is small."]}, "run_times": {"this_property": ["r²SCAN single point with electric field gradients (15 atoms, 1,024 k-points): 13 s on 16 vCPUs (Intel Xeon).", "r²SCAN single point with electric field gradients (15 atoms, 448 k-points): 16 s on 4 vCPUs (Intel Xeon).", "r²SCAN single point (15 atoms, 448 k-points): 31 s on 4 vCPUs (Intel Xeon).", "Together these used 6.6 vCPU-minutes."]}}